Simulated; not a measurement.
{"formula": "Ba2N2Se", "space_group": "C2/c", "property": "magnetic ground state among collinear orders", "method": {"name": "r²SCAN+rVV10", "program": "dft", "known_error": "On insulators without a U in our tests, it told rightly whether a magnet has a net moment or is an antiferromagnet in 124 of 135, missed measured ordered moments by 0.4 μB on average, and gave an order to 9 of 22 that really have none. Its competing phases and elements may have used any of our builds. Put on one zero, their energies agreed within 0.13 meV per atom in nine of ten, but about one magnetic run in fifty ended in another state."}, "notes": ["The moments are spins alone, and a site's is that within a sphere whose radius is about 0.4 of its atom's shortest bond."], "caution": "Some of these results are doubtful; see the notes after them.", "structure": {"cell": {"a": 15.102, "b": 4.491, "c": 7.69, "beta": 102.4}, "sites": [["Ba", "8f", 0.1334, 0.2144, 0.138], ["N", "8f", 0.2287, 0.3523, 0.5253], ["Se", "4e", 0, 0.7186, 0.25]], "relaxed_in": "r²SCAN+rVV10", "starting_structure": "a calculated one from the Alexandria database"}, "values": {"magnetic_order": "antiferromagnetic", "kind_of_order_is_decided_in_this_method": true, "net_moment_μB_per_formula_unit": 0.0, "site_moments_μB": {"N": [0.24, -0.24]}, "list_of_orders": [{"order": "the ground state's order (spins opposed in all of the N–N pairs at 3.71 Å, half at 4.05 Å, half at 6.97 Å and none at 7.21 Å)", "energy_meV_per_magnetic_atom": -52}, {"order": "spins opposed in all of the N–N pairs at 3.71 Å, half at 4.05 Å, half at 6.97 Å and all at 7.21 Å", "energy_meV_per_magnetic_atom": -51}, {"order": "parallel spins", "energy_meV_per_magnetic_atom": 0}, {"order": "spins opposed in none of the N–N pairs at 3.71 Å, none at 4.05 Å, all at 6.97 Å and none at 7.21 Å", "energy_meV_per_magnetic_atom": 2.9}]}, "ground_state": {"method": "r²SCAN+rVV10", "program": "dft", "energy_above_hull_meV_per_atom": 45}, "notes_on_the_results": {"notes": ["By their coarse meshes of k-points, the list's energies can be several meV off.", "Spins are parallel out to 1.23 Å, and opposed in all of the N–N pairs at 3.67 Å and in half at 4.06 Å.", "This is the lowest state found from seven collinear starts. The list's distances and energies, per N, are from rougher runs with fewer k-points, on the structure relaxed from parallel spins. With the two compared states relaxed and with the full k-points, this state lies 57 meV per N below parallel spins. The list leaves out further states, from +3.2 up. In the list, the states at 0 and +2.9 are metals.", "In its magnetic order, a distortion shifts atoms by up to 0.01 Å, which is averaged out in the structure that is given.", "Where a spin is spread over several atoms, as here, the gap in r²SCAN+rVV10 was typically about half of HSE06's in our tests."]}}